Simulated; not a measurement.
{"formula": "Ba3GaAs3", "space_group": "Pnma", "property": "effective masses", "method": {"name": "r²SCAN+rVV10 without spin–orbit coupling or phonons, as the bare bands' conductivity masses, averaged over each edge's carriers at 300 K", "program": "The DFT code and BoltzTraP2 26.3.1", "known_error": "In our tests against HSE06 with spin–orbit coupling, r²SCAN's mean masses were 8% off for the electrons of 12 semiconductors and 13% off for the holes of nine, which were mostly too light."}, "notes": ["A carrier's mass is the harmonic mean over directions.", "The distance to the next band is the least at one k-point, among the states within 0.1 eV of the edge.", "Spin–orbit coupling splits a degenerate valence top, and can make the holes' density-of-states mass lighter.", "Coordinates of k are in the reciprocal axes of the conventional cell."], "caution": "The crystal's structure or ground state is in some doubt; see the notes after the results.", "structure": {"cell": {"a": 13.37, "b": 19.954, "c": 6.804}, "sites": [["Ba", "4c", 0.0207, 0.25, 0.1626], ["Ba", "4c", 0.2314, 0.25, 0.6863], ["Ba", "8d", 0.0106, 0.0754, 0.7747], ["Ba", "8d", 0.2342, 0.0749, 0.3126], ["Ga", "8d", 0.1275, 0.6649, 0.5174], ["As", "4c", 0.2714, 0.25, 0.2074], ["As", "4c", 0.4769, 0.25, 0.8259], ["As", "8d", 0.0171, 0.5912, 0.7257], ["As", "8d", 0.2401, 0.5922, 0.3091]], "relaxed_in": "r²SCAN+rVV10", "starting_structure": "a measured one from the Crystallography Open Database"}, "values": {"electron_mass_mₑ": 0.74, "electron_masses_by_direction_mₑ": {"along b": 0.42, "along a": 0.71, "along c": 3.7}, "electron_density_of_states_mass_mₑ": 1.1, "effective_density_of_conduction_states_at_300_K_per_cm3": 3e+19, "conduction_bottom_at": "Γ", "distance_to_the_next_conduction_band_eV": 0.11, "hole_mass_mₑ": 1.5, "hole_masses_by_direction_mₑ": {"along c": 0.92, "along a": 1.4, "along b": 4.3}, "hole_density_of_states_mass_mₑ": 2.3, "effective_density_of_valence_states_at_300_K_per_cm3": 8.5e+19, "valence_top_at": "zone-boundary point k = (0, 0.5, 0)", "distance_to_the_next_valence_band_eV": 0.0}, "ground_state": {"method": "r²SCAN+rVV10", "program": "dft", "energy_above_hull_meV_per_atom": 0, "magnetic_order": "none"}, "notes_on_the_results": {"notes": ["Two bands meet at the valence top, to within 5 meV.", "The remaining notes are on the crystal's structure and ground state.", "At its size, the gap in r²SCAN+rVV10 is typically 20 to 40% too narrow, by our tests, and can be under half the real one."]}, "run_times": {"this_property": ["r²SCAN+rVV10 single point with band energies, 7 runs (56 atoms, 16 k-points): from 27 s (bands at 1 k-point) to 11 min (bands at 320 k-points) on 16 vCPUs (AMD EPYC), summing to 38 min.", "BoltzTraP2, band interpolation and Boltzmann transport (56 atoms, 24 bands, 548 irreducible k-points): 11 s on 4 vCPUs (Intel Xeon).", "Together these used 10 vCPU-hours."]}}